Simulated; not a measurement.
{"formula": "Cr3GeN", "space_group": "Cmcm", "property": "magnetic ground state among collinear orders", "method": {"name": "r²SCAN", "program": "dft", "known_error": "On metals of V to Ni other than oxides and halides in our tests, it told rightly whether a magnet has a net moment or is an antiferromagnet in 82 of 96, made strong magnets' net moments 14% too large on average, and gave moments to 13 of 22 that have no magnetic order. Its competing phases and elements may have used any of our builds. Put on one zero, their energies agreed within 0.13 meV per atom in nine of ten, but about one magnetic run in fifty ended in another state."}, "notes": ["The moments are spins alone, and a site's is that within a sphere whose radius is about 0.4 of its atom's shortest bond.", "A label such as Cr1 counts that element's sites, in the structure's order.", "Plain r²SCAN's moments in the antiferromagnetic metals that we tested were about right where the measured ones are large, but 1 to 2 μB too high where those are about 2 μB or less. Plain r²SCAN also gives moments, small or large, to many metals that have no magnetic order.", "r²SCAN puts the magnetic metals Cr, Fe and Co too low in energy beside many of their compounds, so this crystal's energy above the hull may be too high."], "caution": "Some of these results are doubtful; see the notes after them.", "values": {"magnetic_order": "antiferromagnetic", "kind_of_order_is_decided_in_this_method": true, "net_moment_μB_per_formula_unit": 0.0, "site_moments_μB": {"Cr1": [2.27, -2.27], "Cr2": [2.48, -2.48], "Ge": [0.09, -0.09], "N": [0.06, -0.06]}, "list_of_orders": [{"order": "the ground state's order (spins opposed in none of the Cr2–Cr2 pairs at 2.81 Å, all of the Cr1–Cr2 pairs at 2.83 Å, all of the Cr2–Cr2 pairs at 3.09 Å, none of the Cr1–Cr2 pairs at 3.93 Å, none of the Cr1–Cr1 pairs at 3.95 Å and none of the Cr2–Cr2 pairs at 4.08 Å)", "energy_meV_per_magnetic_atom": -46}, {"order": "spins opposed in all of the Cr2–Cr2 pairs at 2.81 Å, none of the Cr1–Cr2 pairs at 2.83 Å, all of the Cr2–Cr2 pairs at 3.09 Å, none of the Cr1–Cr2 pairs at 3.93 Å, all of the Cr1–Cr1 pairs at 3.95 Å and all of the Cr2–Cr2 pairs at 4.08 Å", "energy_meV_per_magnetic_atom": -29}, {"order": "spins opposed in none of the Cr2–Cr2 pairs at 2.81 Å, all of the Cr1–Cr2 pairs at 2.83 Å, none of the Cr2–Cr2 pairs at 3.09 Å, all of the Cr1–Cr2 pairs at 3.93 Å, none of the Cr1–Cr1 pairs at 3.95 Å and none of the Cr2–Cr2 pairs at 4.08 Å", "energy_meV_per_magnetic_atom": 0}]}, "structure": {"cell": {"a": 2.964, "b": 10.514, "c": 7.896}, "sites": [["Cr", "4c", 0, 0.0331, 0.25], ["Cr", "8f", 0, 0.3712, 0.0456], ["Ge", "4c", 0, 0.7398, 0.25], ["N", "4a", 0, 0, 0]], "relaxed_in": "r²SCAN", "starting_structure": "a calculated one from the Open Quantum Materials Database"}, "ground_state": {"method": "r²SCAN", "program": "dft", "energy_above_hull_meV_per_atom": 17}, "notes_on_the_results": {"notes": ["By their coarse meshes of k-points, the list's energies can be several meV off.", "Spins are opposed in all of the Cr1–Cr2 pairs at 2.77 Å and in none of the Cr2–Cr2 pairs at 2.80 Å. The spins form alternating (100) layers, 1.5 Å apart. The pairs that N bridges at over 140° are Cr–N–Cr at 4.01 Å (180°) and 4.08 Å (180°), all parallel.", "This is the lowest state found from 23 collinear starts. The list's distances and energies, per Cr, are from rougher runs with fewer k-points, on the structure relaxed from parallel spins. With the two compared states relaxed and with the full k-points, this state lies 56 meV per Cr below the state that parallel spins led to. Some spins of a parallel start turned over by themselves, so there is no relaxed parallel state to compare with. The list leaves out further states, from +22 up."]}}